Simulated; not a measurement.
{"formula": "SrLaZnRuO6", "space_group": "Pc", "property": "effective masses", "method": {"name": "r²SCAN without spin–orbit coupling or phonons, as the bare bands' conductivity masses, averaged over each edge's carriers at 300 K", "program": "The DFT code and BoltzTraP2 26.3.1", "known_error": "We have no test on magnets or on bands as narrow as its electrons' and holes', whose masses depend strongly on the functional, and whose real carriers often hop as small polarons."}, "notes": ["A carrier's mass is the harmonic mean over directions.", "The distance to the next band is the least at one k-point, among the states within 0.1 eV of the edge.", "The moments are held in their order, which a real crystal may have lost at 300 K. Another order, even of nearly the same energy, can halve or double a heavy mass.", "The remaining notes are on the crystal's structure and ground state.", "r²SCAN can choose the wrong magnetic order, or give one to a crystal that really has none."], "caution": "Some of these results are doubtful; see the notes after them.", "structure": {"cell": {"a": 5.588, "b": 5.617, "c": 9.661, "beta": 125.26}, "sites": [["Sr", "2a", 0, 0.2193, 0], ["La", "2a", 0.4882, 0.2883, 0.5012], ["Zn", "2a", 0.7449, 0.2446, 0.2506], ["Ru", "2a", 0.2448, 0.2488, 0.75], ["O", "2a", 0.0073, 0.4623, 0.7838], ["O", "2a", 0.0833, 0.0323, 0.2892], ["O", "2a", 0.42, 0.4791, 0.2128], ["O", "2a", 0.4849, 0.0457, 0.7101], ["O", "2a", 0.5497, 0.2673, 0.9919], ["O", "2a", 0.9237, 0.2389, 0.5072]], "relaxed_in": "r²SCAN", "starting_structure": "a calculated one from the Materials Project"}, "values": {"electron_mass_mₑ": 16, "electron_masses_by_direction_mₑ": {"at 8° from the normal to the ab plane": 9.6, "at 8° from a": 22, "along b": 23}, "electron_density_of_states_mass_mₑ": 12, "effective_density_of_conduction_states_at_300_K_per_cm3": 1.1e+21, "distance_to_the_next_conduction_band_of_its_spin_eV": 0.0, "hole_mass_mₑ": 12, "hole_masses_by_direction_mₑ": {"along b": 8.8, "at 12° from a": 13, "at 12° from the normal to the ab plane": 18}, "hole_density_of_states_mass_mₑ": 15, "effective_density_of_valence_states_at_300_K_per_cm3": 1.4e+21, "distance_to_the_next_valence_band_of_its_spin_eV": 0.0}, "ground_state": {"method": "r²SCAN", "program": "dft", "energy_above_hull_meV_per_atom": 0, "magnetic_order": "antiferromagnetic"}, "notes_on_the_results": {"notes": ["The gap of these bands, 1.49 eV, is well under HSE06's, 2.76, so their edges may be other states than the real ones, or have other shapes.", "The magnetic cell is twice as large as the crystal's primitive cell. That folds the bands, so the next band can be the same one, brought from another wavevector.", "The remaining notes are on the crystal's structure and ground state.", "Without a U, the gap in r²SCAN of a compound with moments on an open d shell can be several times too narrow.", "The ground state leaves out spin–orbit coupling, which is strong on Ru, and can change or remove the moments, and with them the order and any gap."]}, "run_times": {"this_property": ["r²SCAN single point with band energies, 8 runs (40 atoms, 96 k-points, spin-polarised): from 68 s (bands at 2 k-points) to 6.5 min (bands at 233 k-points) on 16 vCPUs (AMD EPYC), summing to 32 min.", "BoltzTraP2, band interpolation and Boltzmann transport (40 atoms, 24 bands, 250 irreducible k-points): 10 s on 4 vCPUs (AMD EPYC).", "Together these used 8.4 vCPU-hours."]}}